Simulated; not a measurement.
{"formula": "C15H11BrO", "space_group": "P-1", "property": "spin–orbit splittings at the band edges", "method": {"name": "r²SCAN with spin–orbit coupling", "program": "dft", "known_error": "In our tests on 11 semiconductors with no atom heavier than tellurium, r²SCAN's split-off energies were typically 5% under the measured ones (in Carrier and Wei, arXiv:cond-mat/0403409), while its gaps are usually too narrow, and its spin splittings have had only one test against measurement (Sakano et al., arXiv:1205.3005)."}, "notes": ["The bands, and so the gap, were made self-consistent with spin–orbit coupling, with no atom moved.", "The crystal has an inversion, which with time reversal keeps every level twofold, so no band's spins are split.", "Coordinates of k are in the reciprocal axes of the conventional cell.", "The remaining notes are on the crystal's structure and ground state.", "In a crystal of molecules, the gap in r²SCAN+rVV10 was typically 35 to 45% narrower than by G₀W₀ in our tests."], "values": {"r²SCAN_gap_without_the_coupling_eV": 2.31, "r²SCAN_gap_with_the_coupling_eV": 2.31, "valence_top_at": "zone-boundary point k = (0.5, 0.5, 0.5)", "conduction_bottom_at": "near k = (0.33, 0.42, −0.33)", "valence_spin_splitting_meV": 0, "valence_spin_splitting_coefficient_α_eV_Å": 0, "conduction_spin_splitting_meV": 0, "conduction_spin_splitting_coefficient_α_eV_Å": 0}, "structure": {"cell": {"a": 5.8, "b": 7.485, "c": 13.227, "alpha": 80.92, "beta": 89, "gamma": 86.49}, "sites": [["C", "2i", 0.0064, 0.1553, 0.1727], ["C", "2i", 0.014, 0.7859, 0.5509], ["C", "2i", 0.0745, 0.1661, 0.3496], ["C", "2i", 0.0742, 0.8022, 0.7344], ["C", "2i", 0.0968, 0.2779, 0.6168], ["C", "2i", 0.1572, 0.2585, 0.5201], ["C", "2i", 0.1731, 0.3084, 0.7956], ["C", "2i", 0.2282, 0.0799, 0.161], ["C", "2i", 0.245, 0.331, 0.6926], ["C", "2i", 0.2985, 0.0909, 0.339], ["C", "2i", 0.3105, 0.3575, 0.8703], ["C", "2i", 0.3727, 0.0466, 0.2453], ["C", "2i", 0.4061, 0.5442, 0.2587], ["C", "2i", 0.459, 0.4046, 0.6667], ["C", "2i", 0.4798, 0.5668, 0.1569], ["H", "2i", 0.0087, 0.2505, 0.8165], ["H", "2i", 0.0794, 0.7503, 0.3591], ["H", "2i", 0.2469, 0.7428, 0.7254], ["H", "2i", 0.2431, 0.4847, 0.2794], ["H", "2i", 0.2512, 0.34, 0.9493], ["H", "2i", 0.2871, 0.048, 0.0874], ["H", "2i", 0.3331, 0.275, 0.4927], ["H", "2i", 0.3747, 0.5224, 0.0996], ["H", "2i", 0.4147, 0.0652, 0.4036], ["H", "2i", 0.4551, 0.0138, 0.7631], ["H", "2i", 0.4809, 0.5779, 0.412], ["O", "2i", 0.2226, 0.7815, 0.5321], ["Br", "2i", 0.1888, 0.7998, 0.9441]], "relaxed_in": "r²SCAN+rVV10", "starting_structure": "a measured one from the Crystallography Open Database"}, "ground_state": {"method": "r²SCAN+rVV10", "program": "dft", "energy_above_hull_meV_per_atom": 209, "magnetic_order": "none"}, "notes_on_the_results": {"notes": ["Without the coupling, neither edge is a threefold level that lies clear of the other bands, so no split-off energy is given."]}, "run_times": {"this_property": ["r²SCAN single point, 2 runs (56 atoms): 5 s (18 k-points) and 14 s (80 k-points) on 16 vCPUs (AMD EPYC).", "r²SCAN single point with band energies, 3 runs (56 atoms, 18 k-points): from 6 s (bands at 15 k-points) to 34 s (bands at 105 k-points) on 16 vCPUs, summing to 55 s.", "r²SCAN+SOC single point with band energies (56 atoms, 18 k-points, with a search for the band edges over many further k-points): 39 s on 16 vCPUs (Intel Xeon).", "Together these used 30 vCPU-minutes."]}}